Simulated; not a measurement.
{"formula": "Mg3Zr3N", "space_group": "Fd-3m", "property": "electric field gradients and quadrupole couplings", "method": {"name": "r²SCAN", "program": "dft", "known_error": "In our tests on 74 crystals, none a known magnet or with a U, 83 quadrupole couplings lay typically 10% from the measured ones, but small ones can be far off, and in four salts with nearly degenerate d orbitals Fe's Mössbauer splittings were mostly 1.6 to 3 times too large."}, "notes": ["The gradients are for atoms at rest. Vzz is the tensor's principal value of largest size. A coupling is the size of eQVzz/h, for the isotope's tabulated quadrupole moment Q (Stone, IAEA, INDC(NDS)-0833, 2021). A site's number counts its element's sites in the structure's order.", "The gradients are those of the magnetic state, whose order, uneven filling of the orbitals or slight distortion can give a site a gradient or an asymmetry that the structure's symmetry forbids. Where it makes a site's atoms differ, the largest is given. An NQR line leaves out the hyperfine field of that order, which would split it."], "caution": "Some of these results are doubtful; see the notes after them.", "structure": {"origin_choice": 2, "cell": {"a": 12.786}, "sites": [["Mg", "16c", 0, 0, 0], ["Mg", "32e", 0.2099, 0.2099, 0.2099], ["Zr", "48f", 0.4494, 0.125, 0.125], ["N", "16d", 0.5, 0.5, 0.5]], "relaxed_in": "r²SCAN", "starting_structure": "a calculated one from the Alexandria database"}, "values": {"sites": {"Mg1": {"Vzz_1e21_V_per_m2": 1.43, "asymmetry": 0.0, "isotope": "25Mg", "quadrupole_coupling_size_MHz": 6.88, "highest_NQR_line_MHz": 2.06}, "Mg2": {"Vzz_1e21_V_per_m2": -0.95, "asymmetry": 0.0, "isotope": "25Mg", "quadrupole_coupling_size_MHz": 4.56, "highest_NQR_line_MHz": 1.37}, "Zr": {"Vzz_1e21_V_per_m2": -6.75, "asymmetry": 0.18, "isotope": "91Zr", "quadrupole_coupling_size_MHz": 28.7, "highest_NQR_line_MHz": 8.56}, "N": {"Vzz_1e21_V_per_m2": 0.02}}}, "ground_state": {"method": "r²SCAN", "program": "dft", "energy_above_hull_meV_per_atom": 93, "magnetic_order": "ferromagnetic", "kind_of_order_is_decided_in_this_method": false}, "notes_on_the_results": {"notes": ["At N, a coarser mesh of k-points changes the gradient by 51%.", "Among the atoms of N, Vzz lies along 4 different directions.", "By Löwdin's projections, N's p orbital along the axis of Vzz holds 1.40 electrons, and the two across it 1.41 each on average. These counts move charge from anions to cations, so they compare only between sites with like neighbours, and to about 0.03 electron. In our tests an imbalance of under 0.2 electron followed the gradient poorly.", "At Mg1, Mg2 and Zr, a coarser mesh of k-points may change the gradient by up to a quarter, or by 0.04 × 10²¹ V/m² where it is small.", "At N the asymmetry comes out as 0.00, with Vzz along ⟨111⟩, and 14N's coupling and highest NQR line as 0.012 and 0.009 MHz. Only Vzz is given as a value, and it shows only that the gradient is near zero, since in a metal so small a one may be mostly the k-mesh's noise.", "The remaining notes are on the crystal's structure and ground state.", "The magnetic order is undecided, since a rougher run with opposed spins, which are slight within the atomic spheres, ended near or below parallel spins and wasn't followed up. DFT often gives a metal weak moments that the real one lacks, so this one's may not be real."]}, "run_times": {"this_property": ["r²SCAN single point with electric field gradients, 2 runs (28 atoms, spin-polarised): 24 s (5×5×5 k-mesh) and 37 s (6×6×6 k-mesh) on 16 vCPUs (AMD EPYC).", "r²SCAN single point (28 atoms, 6×6×6 k-mesh, spin-polarised): 49 s on 16 vCPUs (AMD EPYC).", "Together these used 29 vCPU-minutes."]}}